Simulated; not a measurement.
{"formula": "ZnMnS2", "space_group": "P3m1", "property": "phonon spectrum", "method": {"name": "harmonic phonons by finite displacements in r²SCAN", "program": "The DFT code for the forces and phonopy 4.13 for the dynamical matrices, with our own scripts for the force constants, their interpolation and the sums", "known_error": "In our tests of r²SCAN on magnetic insulators, mostly with a U, the highest optical frequency at Γ, without any longitudinal shift, was typically 1% from the measured one and at worst 35% (17 crystals), and the entropy, which lacks the spins' part, up to 22% too low (4). Those tests had phonopy's usual interpolation, and not this one, which hasn't been tested against measurement. It's least sure for the softest sound waves, which it can make too stiff or too soft, and so for the displacements, above all in layers, chains or molecules."}, "notes": ["The force constants are from frozen waves at 8 distinct wavevectors, on a superlattice that is at least 7 Å across.", "In its magnetic state the force constants repeat in a cell 2 times the primitive one, in which modes are counted.", "The LO–TO splitting is from Born charges and ε∞ found by perturbation theory with PBEsol+U, on the crystal as relaxed in PBEsol+U, with a U of 3.9 eV on Mn, so the longitudinal modes and the highest frequency are less sure than the rest.", "The modes are counted in a larger cell than the crystal's primitive one, and each wave holds several of the crystal's own. So Γ, the zone's boundary and a wave that doubles the cell are here the larger cell's, and no frequency counts as the crystal's value at one of those.", "On a superlattice under 10 Å across the displacements may be off by 5% or more, since it has few of the long waves on which they rest.", "The sums over the modes are given whether or not the crystal survives to each temperature, and leave out anharmonicity, thermal expansion and the spins' part.", "An instability between the calculated wavevectors could be missed, as could a weak one to a uniform strain.", "The Debye temperature is that of a Debye spectrum with the same mean frequency, and can lie far from the usual one, which rests on the sound waves.", "Wavevectors q are in the reciprocal axes of the conventional cell.", "The remaining notes are on the crystal's structure and ground state.", "r²SCAN can choose the wrong magnetic order, or give one to a crystal that really has none."], "caution": "The crystal's structure or ground state is in some doubt; see the notes after the results.", "structure": {"cell": {"a": 3.851, "c": 6.393}, "sites": [["Zn", "1a", 0, 0, 0], ["Mn", "1b", "1/3", "2/3", 0.4988], ["S", "1a", 0, 0, 0.6338], ["S", "1b", "1/3", "2/3", 0.1204]], "relaxed_in": "r²SCAN", "starting_structure": "a calculated one from the Materials Project"}, "values": {"has_imaginary_modes": false, "highest_frequency_cm-1": 344, "dispersion_in_the_larger_cell_cm-1": {"(ζ, 0, 0)": {"ζ = 0": [0, 0, 0, 66, 67, 67, 91, 91, 115, 175, 198, 200, 262, 276, 278, 279, 283, 294, 297, 311, 314, 318, 325, 343], "ζ = 1/8*": [28, 32, 63, 71, 78, 89, 91, 100, 116, 170, 194, 198, 266, 278, 280, 283, 285, 295, 298, 309, 315, 317, 325, 341], "ζ = 1/4*": [49, 60, 79, 85, 93, 109, 116, 117, 122, 163, 191, 195, 273, 278, 282, 288, 291, 296, 302, 306, 311, 317, 325, 337], "ζ = 3/8*": [61, 78, 81, 87, 89, 98, 117, 121, 158, 169, 197, 197, 278, 281, 284, 286, 294, 296, 304, 309, 311, 312, 330, 333], "ζ = 1/2": [66, 66, 90, 90, 91, 91, 115, 115, 174, 174, 199, 199, 278, 278, 285, 285, 297, 297, 306, 306, 312, 312, 332, 332]}, "(ζ, ζ, 0)": {"ζ = 0": [0, 0, 0, 66, 67, 67, 91, 91, 115, 175, 198, 200, 262, 276, 278, 279, 283, 296, 300, 311, 313, 318, 326, 340], "ζ = 1/6*": [63, 63, 68, 68, 94, 94, 114, 114, 129, 129, 192, 192, 277, 277, 283, 283, 290, 290, 307, 307, 313, 313, 332, 332], "ζ = 1/4*": [49, 60, 79, 85, 93, 109, 116, 117, 122, 163, 191, 195, 273, 278, 282, 288, 291, 296, 302, 306, 311, 317, 325, 337], "ζ = 1/3*": [66, 68, 91, 94, 103, 108, 118, 122, 127, 175, 190, 191, 274, 277, 285, 292, 293, 298, 302, 306, 311, 317, 327, 338], "ζ = 1/2": [66, 66, 90, 90, 91, 91, 115, 115, 174, 174, 199, 199, 278, 278, 285, 285, 297, 297, 306, 306, 312, 312, 332, 332]}, "(0, 0, ζ)": {"ζ = 0": [0, 0, 0, 66, 67, 67, 91, 91, 115, 175, 199, 200, 262, 263, 279, 283, 292, 296, 303, 311, 315, 317, 326, 339], "ζ = 1/8*": [15, 16, 38, 66, 66, 68, 88, 90, 111, 178, 195, 201, 262, 263, 279, 284, 292, 296, 303, 312, 315, 318, 325, 339], "ζ = 1/4*": [28, 30, 64, 64, 72, 75, 82, 90, 102, 183, 186, 202, 262, 262, 279, 286, 292, 296, 303, 313, 314, 318, 320, 340], "ζ = 3/8*": [40, 41, 60, 60, 76, 78, 88, 92, 108, 166, 193, 203, 262, 262, 279, 288, 291, 297, 304, 313, 314, 315, 319, 340], "ζ = 1/2": [47, 47, 56, 56, 77, 79, 87, 87, 128, 150, 196, 203, 261, 262, 279, 288, 291, 298, 306, 311, 314, 315, 320, 341]}}, "density_of_states": {"bin_width_cm-1": 20, "percent_of_modes": [0, 1, 3, 11, 12, 8, 1, 2, 4, 8, 1, 0, 0, 8, 17, 17, 8, 0]}, "mean_frequency_cm-1": 207, "mean_frequency_by_element_cm-1": {"Zn": 144, "Mn": 167, "S": 259}, "debye_temperature_of_the_mean_frequency_K": 398, "widest_gap_cm-1": 58, "branch_groups": [{"branches": 12, "range_cm-1": [0, 203], "kinetic_energy_percent": {"Zn": 42, "Mn": 37, "S": 21}}, {"branches": 12, "range_cm-1": [261, 344], "kinetic_energy_percent": {"S": 79, "Mn": 13}}], "zero_point_energy_meV_per_atom": 38.5, "vibrational_free_energy_meV_per_atom": {"50 K": 38, "100 K": 35, "200 K": 18, "298 K": -8, "600 K": -131, "1000 K": -353}, "vibrational_entropy_J_per_K_mol_atoms": {"50 K": 3.3, "100 K": 9.8, "200 K": 21.6, "298 K": 30.2, "600 K": 46.7, "1000 K": 59.2}, "isochoric_heat_capacity_J_per_K_mol_atoms": {"50 K": 6.2, "100 K": 13.1, "200 K": 20.3, "298 K": 22.6, "600 K": 24.3, "1000 K": 24.7}, "isochoric_specific_heat_at_298_K_J_per_g_K": 0.49, "mean_on_site_force_constant_N_per_m": {"Zn": 102, "Mn": 119, "S": 140}, "rms_displacement_along_one_axis_at_298_K_Å": {"Zn": 0.11, "Mn": 0.115, "S": 0.103}, "rms_displacement_along_one_axis_at_0_K_Å": {"Zn": 0.049, "Mn": 0.051, "S": 0.052}, "rms_displacement_by_axis_at_298_K_Å": {"Zn": {"c": 0.113, "perpendicular to c": 0.109}, "Mn": {"c": 0.108, "perpendicular to c": 0.118}, "S": {"c": 0.1, "perpendicular to c": 0.104}}}, "ground_state": {"method": "r²SCAN", "program": "dft", "energy_above_hull_meV_per_atom": 17, "magnetic_order": "antiferromagnetic"}, "notes_on_the_results": {"notes": ["For the interpolation, each force constant, apart from the dipoles' part, which is summed by Ewald's method, is shared among its pair's periodic images, with weights that fall as the seventh power of their distance, and the shares are then adjusted to meet Born and Huang's conditions of rotational invariance and zero stress. That leaves the modes at the superlattice's own wavevectors as they were calculated.", "At Γ the optical modes are at 66, 67, 67, 91, 91, 115, 175, 198, 200, 262, 263, 276, 279, 283, 292, 296, 303, 311, 315, 318 and 326 cm⁻¹. That is without the field of a longitudinal wave, with which the highest is 344 cm⁻¹.", "On the zone's boundary, where a wave doubles the cell, the lowest mode at each point is 47 cm⁻¹ at q = (0, 0, 1/2), 51 cm⁻¹ at q = (1/4, 0, 0), 66 cm⁻¹ at q = (1/2, 0, 0), 69 cm⁻¹ at q = (1/4, 0, 1/2), 72 cm⁻¹ at q = (1/4, 1/4, 1/2), 75 cm⁻¹ at q = (0, 1/2, 1/2) and 86 cm⁻¹ at q = (1/4, 1/4, 0). The softest has 54% of its kinetic energy on Zn, 31% on S and 15% on Mn, and moves the atoms mostly perpendicular to c. Zn moves furthest.", "The forces are those of its calculated antiferromagnetic order at 0 K.", "The dispersion's lines are in the reciprocal axes of the conventional cell, and run from Γ up to the wave that doubles the cell in which modes are counted, so each point also has the modes that are folded onto it. A point with * is interpolated, which is least sure for the lowest branches, and can make a real mode imaginary, or an imaginary one real. At ζ = 0 the longitudinal modes have their shift for that direction. On a superlattice under 10 Å across, a low mode with * can be off by half or more, as one was in our test of HfVGe. The moments make some equivalent directions unlike. Each line is only one of those, and its indices don't say which.", "The remaining notes are on the crystal's structure and ground state.", "A non-collinear magnetic order, of which none was calculated, is likely to be lower.", "In its magnetic order, a distortion strains the crystal by up to 0.2% and shifts atoms by up to 0.02 Å, which is averaged out in the structure that is given.", "Without a U, the gap in r²SCAN of a compound with moments on an open d shell can be several times too narrow."]}, "run_times": {"this_property": ["r²SCAN single point, 109 runs (spin-polarised): from 14 s (16 atoms, 96 k-points) to 46 s (32 atoms, 48 k-points) on 16 vCPUs (AMD EPYC), summing to 54 min.", "PBEsol+U single point (16 atoms, 36 k-points, spin-polarised): 15 s on 4 vCPUs (AMD EPYC).", "PBEsol+U single point (16 atoms, 108 k-points, spin-polarised): 15 s on 16 vCPUs (AMD EPYC).", "PBEsol+U relaxation (16 atoms, 36 k-points, spin-polarised, 5 steps): 9 s on 16 vCPUs (AMD EPYC).", "PBEsol+U single point with band energies, 3 runs (16 atoms, 108 k-points, spin-polarised): from 10 s (bands at 5 k-points) to 28 s (bands at 73 k-points) on 16 vCPUs (AMD EPYC), summing to 54 s.", "PBEsol+U DFPT permittivity and Born charges with their ground state (16 atoms, 48 k-points, further k-points of its own for the field's response, spin-polarised): 58 s on 16 vCPUs (AMD EPYC).", "phonopy, phonon spectrum and thermal properties from given force constants (8 atoms): 3 s on 4 vCPUs (AMD EPYC).", "phonopy, phonon spectrum and thermal properties from given force constants (8 atoms): 9 s on 1 vCPU (Intel Xeon).", "phonopy, phonon density of states from given force constants (8 atoms): 3 s on 1 vCPU (Intel Xeon).", "phonopy, phonon dispersion from given force constants (8 atoms): 1 s on 1 vCPU (Intel Xeon).", "Together these used 15 vCPU-hours."]}}